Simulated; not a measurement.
{"formula": "BaBiO3", "space_group": "P2_1/c", "property": "Seebeck coefficient against doping and temperature", "of": {"carriers": "electrons"}, "method": {"name": "Boltzmann equation at a constant relaxation time, on r²SCAN's bands with spin–orbit coupling", "program": "The DFT code and BoltzTraP2 26.3.1", "known_error": "In our tests on 18 doped crystals with gaps under 1 eV in r²SCAN, it missed 76 measured coefficients by 24 μV/K in the median, and nine in ten by under 100. Our checks add no k-points between the lines that a note describes, so a value can occasionally be off by several times what they show, above all where many bands cross near an edge, as in a supercell."}, "notes": ["The undoped values hang on the gap, and the coefficient above all on the assumption that electrons and holes have the same relaxation time.", "Each mass is that of one parabolic band with as many electrons and the same conductivity or Seebeck coefficient. Those are of the electrons alone, and count the undoped crystal's own among them.", "The values without an axis are for grains of all orientations side by side. In so low a symmetry the axes are the conductivity's principal ones, which are found anew at each doping and temperature.", "While one sign of carrier conducts, the coefficient depends on how the relaxation time changes with energy, and not on its length. The second set of values has scattering in proportion to the density of states, which in doped crystals missed measurements by more, nearly always falling short, and sometimes had the wrong sign.", "Doping only moves the Fermi level in the static crystal's bands, which is crude at 10²¹ per cm³. Phonon drag and polarons are left out, and whether the crystal can be so doped or so heated isn't calculated."], "caution": "Some of these results are doubtful; see the notes after them.", "values": {"net_doping_per_cm3": [1e+18, 1e+19, 1e+20, 1e+21], "seebeck_coefficient_microvolt_per_K": {"300 K": [-322, -189, -74, null], "600 K": [-77, -173, -140, null], "900 K": [-58, -89, -169, -71]}, "seebeck_coefficient_with_scattering_by_density_of_states_microvolt_per_K": {"300 K": [-278, -120, -22, null], "600 K": [-202, -176, -64, null], "900 K": [-151, -148, -99, -22]}, "seebeck_coefficient_by_axis_microvolt_per_K": {"best conducting": {"300 K": [-320, -184, -70, null], "600 K": [-86, -173, -132, null], "900 K": [-65, -93, -161, -68]}, "second": {"300 K": [-350, -195, -74, null], "600 K": [4, -212, -141, null], "900 K": [-10, -47, -176, -76]}, "third": {"300 K": [-295, -190, -80, null], "600 K": [-156, -132, -151, null], "900 K": [-104, -129, -174, -69]}}, "conductivity_over_relaxation_time_1e18_per_ohm_m_s": {"300 K": [0.11, 1.0, 9.4, null], "600 K": [1.1, 1.5, 9.2, null], "900 K": [4.1, 4.3, 9.5, 69]}, "conductivity_over_relaxation_time_by_axis_1e18_per_ohm_m_s": {"best conducting": {"300 K": [0.16, 1.4, 12, null], "600 K": [1.4, 2.0, 11, null], "900 K": [5.0, 5.2, 12, 76]}, "second": {"300 K": [0.097, 0.9, 8.8, null], "600 K": [1.0, 1.3, 8.5, null], "900 K": [3.8, 4.0, 8.8, 68]}, "third": {"300 K": [0.088, 0.76, 7.4, null], "600 K": [0.9, 1.3, 7.5, null], "900 K": [3.4, 3.7, 8.2, 64]}}, "undoped_seebeck_coefficient_microvolt_per_K": {"300 K": -111, "600 K": -61, "900 K": -55}, "undoped_seebeck_coefficient_with_scattering_by_density_of_states_microvolt_per_K": {"300 K": -370, "600 K": -204, "900 K": -151}, "undoped_seebeck_coefficient_by_axis_microvolt_per_K": {"best conducting": {"300 K": -122, "600 K": -70, "900 K": -62}, "second": {"300 K": 54, "600 K": 24, "900 K": -6}, "third": {"300 K": -309, "600 K": -145, "900 K": -100}}, "undoped_conductivity_over_relaxation_time_1e18_per_ohm_m_s": {"300 K": 0.044, "600 K": 1.1, "900 K": 4.0}, "undoped_conductivity_over_relaxation_time_by_axis_1e18_per_ohm_m_s": {"best conducting": {"300 K": 0.06, "600 K": 1.4, "900 K": 4.9}, "second": {"300 K": 0.041, "600 K": 1.0, "900 K": 3.8}, "third": {"300 K": 0.031, "600 K": 0.87, "900 K": 3.4}}, "undoped_carriers_of_each_sign_per_cm3": {"300 K": 3e+17, "600 K": 8e+18, "900 K": 3.1e+19}, "fermi_level_above_the_conduction_band_bottom_eV": {"300 K": [-0.03, 0.04, 0.18, null], "600 K": [-0.03, 0.01, 0.16, null], "900 K": [0.0, 0.02, 0.13, 0.5]}, "conductivity_mass_in_electron_masses": {"300 K": [0.28, 0.28, 0.3, null], "600 K": [0.29, 0.29, 0.31, null], "900 K": [0.31, 0.31, 0.32, 0.41]}, "seebeck_mass_in_electron_masses": {"300 K": [0.37, 0.41, 0.55, null], "600 K": [0.49, 0.5, 0.6, null], "900 K": [0.6, 0.6, 0.66, 0.81]}, "highest_power_factor_over_relaxation_time_1e10_W_per_m_K2_s": {"300 K": 6.3, "600 K": 22, "900 K": 41}, "doping_at_that_power_factor_per_cm3": {"300 K": 3e+20, "600 K": 3e+20, "900 K": 4e+20}, "seebeck_coefficient_at_that_power_factor_microvolt_per_K": {"300 K": -52, "600 K": -90, "900 K": -110}, "with_a_coefficient_of_at_least_100_microvolt_per_K": {"highest_power_factor_over_relaxation_time_1e10_W_per_m_K2_s": {"300 K": 4.6, "600 K": 21}, "doping_at_that_power_factor_per_cm3": {"300 K": 5e+19, "600 K": 2e+20}, "seebeck_coefficient_at_that_power_factor_microvolt_per_K": {"300 K": -101, "600 K": -101}}, "gap_of_these_bands_eV": 0.23}, "structure": {"cell": {"a": 6.2, "b": 6.154, "c": 10.645, "beta": 125.31}, "sites": [["Ba", "4e", 0.243, 0.0103, 0.7491], ["Bi", "2a", 0, 0, 0], ["Bi", "2d", 0.5, 0, 0.5], ["O", "4e", 0.1871, 0.2455, 0.461], ["O", "4e", 0.2127, 0.7295, 0.4616], ["O", "4e", 0.3103, 0.0071, 0.2395]], "relaxed_in": "r²SCAN", "starting_structure": "a measured one from the Crystallography Open Database"}, "ground_state": {"method": "r²SCAN", "program": "dft", "energy_above_hull_meV_per_atom": 0, "magnetic_order": "none"}, "notes_on_the_results": {"notes": ["The undoped crystal's own electrons and holes change the coefficient by 10 μV/K or more up to 10¹⁸ per cm³ at 300 K, up to 10¹⁹ at 600 K and up to 10²⁰ at 900 K, and the second set's often at heavier doping and lower temperature too. Those values hang on the gap, and on giving electrons and holes the same relaxation time. r²SCAN usually makes a gap too narrow. HSE06 gives these bands a gap of 0.60 eV.", "The bands have a gap of 0.23 eV, against a gap of 0.31 eV without spin–orbit coupling.", "Within 0.3 eV of their bottom, the conduction bands have minima at the zone-boundary point k = (0.5, 0, 0) (one valley), at the zone-boundary point k = (0.5, 0, 0) (one valley, 0.05 eV higher), at the zone-boundary point k = (0, 0.5, 0.5) (one valley, 0.18 eV higher) and at the zone-boundary point k = (0, 0.5, 0.5) (one valley, 0.21 eV higher). Here k is in the reciprocal axes of the conventional cell. Valleys with a barrier of under 15 meV between them count as one. Where two bands cross, the interpolation can make the crossing look like a valley.", "The sums count the calculated bands' states within 1.2 eV of the band edges, with BoltzTraP2's limit on the Fermi function's argument (fd._FD_XMAX) set to 60. For the second set, our script finds the mean squared velocity at each energy in bins of 0.005 meV, on up to eight randomly shifted k-meshes.", "BoltzTraP2 interpolated the bands from 1,677 k-points that symmetry leaves distinct, and misses further points near the edges by about 1 meV. The crystal's lattice planes lie up to 8.7 Å apart, so each k-point near a band edge was put on a line of 12 across the zone, at right angles to those planes. As a check, the sums were repeated with lines of half as many, and with a Fourier series that is smoother from one line to the next, and on a coarser mesh of the interpolated bands, each time with other random shifts. That changes the given tables of Seebeck coefficients and conductivities by 4% or less, with a coefficient's size taken as at least 86 μV/K and at most 500.", "A null Seebeck coefficient at one doping is where the Fermi level would lie over 0.5 eV beyond the gap, which wasn't calculated.", "The highest power factor is sought among the dopings of 10¹⁷ to 10²¹ per cm³ that give the coefficient the carriers' own sign, and leave the Fermi level within 0.5 eV of the gap. At 300 and 600 K its coefficient is under 100 μV/K in size, so the carriers' own conduction of heat would leave a poor thermoelectric.", "The remaining notes are on the crystal's structure and ground state.", "In r²SCAN, a gap as narrow as this crystal's is often half the real one, or less."]}, "run_times": {"this_property": ["r²SCAN+SOC single point with band energies, 11 runs (20 atoms, 60 k-points): from 31 s (bands at 40 k-points) to 5.5 min (bands at 212 k-points) on 16 vCPUs, summing to 26 min.", "BoltzTraP2, band interpolation and Boltzmann transport, 4 runs (20 atoms, 4 bands): from 26 s to 62 s (both of those: 1,677 irreducible k-points) on 4 vCPUs (AMD EPYC), summing to 3.2 min.", "BoltzTraP2, band interpolation and search for valleys (20 atoms, 4 bands, 620 irreducible k-points): 14 s on 4 vCPUs (AMD EPYC).", "Together these used 7.2 vCPU-hours."]}}